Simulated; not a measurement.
{"formula": "La2BiF11", "space_group": "Ibam", "property": "orbital make-up of the electronic states", "method": {"name": "r²SCAN, with Löwdin's projections of the states", "program": "our DFT code", "known_error": "In our tests on 61 crystals, our DFT code and VASP agreed within 0.05 eV on a centre and 1 point on a share nine times in ten, but another choice of orbitals often changes a share by 10 to 60% of itself, and typically moves a centre by 0.1 eV, or by 0.3 for an early metal's d and 0.7 for a metal's p."}, "notes": ["Our DFT code projects the states on free atoms' orbitals, made orthogonal by Löwdin's method, and our own script averages over energy, so counts and shares are approximate.", "A shell's centre is the mean energy of the middle 80% of its filled states, over all its element's atoms, and its marks are the means around their 10% and 90% points. Its count includes its share of the bonds, so a formally empty shell has one too.", "What a shell has below the lowest energy that is counted, as in the 2s bands of N, O and F, is left out, so its count can be short.", "Energies are from the valence-band top, and states are counted down to −12 eV, or −17 for Bi 6s. A shell may have gaps between its marks, so its centre is a mean and needn't be a level. Weight in a distant band can pull a mark far out, and the centre too.", "The shares of the highest filled and the lowest empty state are means over any states that are degenerate with them. Those within 0.3 eV can differ, since a flatter band nearby can outweigh that state.", "The rest of the states lies in shells that aren't named, such as most elements' outer s, or in no orbital, as between the atoms. Most metals' empty p shells aren't projected on, so their neighbours' counts and shares take in part of that weight.", "The d shell of La is wide enough to take in part of the neighbours' states, so its weight in the filled states can be too high.", "The f shell of La is empty in the free atom, so its count is mixed in from other states, and its weight in the filled states depends much on the projection.", "These states are calculated without spin–orbit coupling, which would split Bi 6p.", "The remaining notes are on the crystal's structure and ground state.", "The gap of a halide in r²SCAN is typically 25 to 35% too narrow, by our tests."], "structure": {"cell": {"a": 8.489, "b": 10.727, "c": 10.908}, "sites": [["La", "8j", 0.1418, 0.3175, 0], ["Bi", "4a", 0, 0, 0.25], ["F", "4d", 0.5, 0, 0], ["F", "8j", 0.1257, 0.7168, 0], ["F", "16k", 0.0857, 0.1558, 0.1514], ["F", "16k", 0.1909, 0.062, 0.3566]], "relaxed_in": "r²SCAN", "starting_structure": "a calculated one from the Alexandria database"}, "values": {"filled_shells": {"La 5d": {"electrons_per_atom": 0.9, "centre_eV": -2.09, "lower_mark_eV": -3.4, "upper_mark_eV": -1.0}, "La 4f": {"electrons_per_atom": 0.2, "centre_eV": -1.32, "lower_mark_eV": -2.7, "upper_mark_eV": -0.4}, "Bi 6s": {"electrons_per_atom": 1.0, "centre_eV": -8.41, "lower_mark_eV": -8.6, "upper_mark_eV": -8.3}, "Bi 6p": {"electrons_per_atom": 0.8, "centre_eV": -4.1, "lower_mark_eV": -4.3, "upper_mark_eV": -3.6}, "F 2p": {"electrons_per_atom": 5.5, "centre_eV": -1.55, "lower_mark_eV": -3.3, "upper_mark_eV": -0.5}}, "shares_within_0.3_eV_of_the_valence_band_top_percent": {"F 2p": 95, "La 4f": 1, "La 5d": 1, "the rest": 3}, "shares_within_0.3_eV_of_the_conduction_band_bottom_percent": {"F 2p": 50, "Bi 6s": 37, "La 5d": 5, "La 4f": 1, "the rest": 6}, "shares_of_the_highest_filled_state_percent": {"F 2p": 90, "La 4f": 2, "La 5d": 1, "the rest": 7}, "shares_of_the_lowest_empty_state_percent": {"F 2p": 47, "Bi 6s": 37, "La 5d": 10, "La 4f": 1, "the rest": 6}}, "ground_state": {"method": "r²SCAN", "program": "our DFT code", "energy_above_hull_meV_per_atom": 93, "magnetic_order": "none"}, "run_times": {"this_property": ["Our DFT code, r²SCAN single point with density of states (28 atoms, 4×4×4 k-mesh, 9×9×9 k-mesh for the density of states): 1.7 min on 16 vCPUs (AMD EPYC)."]}}